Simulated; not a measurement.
{"formula": "Rh5GaAl2", "space_group": "Pbam", "property": "Bader charges", "method": {"name": "r²SCAN, with Bader's analysis of the density", "program": "our DFT code", "known_error": "In our tests on over 100 crystals, our DFT code's and VASP's mean charges of an element differed by 0.01 e in the median, and by about 0.3 e at most, in perchlorates, where our DFT code's match a calculation with all the electrons."}, "notes": ["Sites are numbered by element in the order of the structure's list, and are given only where an element's atoms differ by 0.05 e or more.", "A Bader charge is not an oxidation state: in a salt it's usually smaller, and in an alloy it also counts how the atoms share the space.", "Our own script averages the atoms' charges, and gives any maximum of the density on a bond between two like atoms of a non-metal or metalloid to those atoms.", "Electrons between the atoms, as in an electride, count as an atom's unless the density has a maximum there."], "values": {"mean_charges_e": {"Rh": -0.94, "Ga": 0.63, "Al": 2.04}, "charges_of_unlike_sites_e": {"Rh1": -1.08, "Rh2": -0.77, "Rh3": -1.05}, "mean_basin_volumes_Å3": {"Rh": 17.5, "Ga": 10.3, "Al": 5.3}}, "structure": {"cell": {"a": 5.233, "b": 10.07, "c": 4.116}, "sites": [["Rh", "2a", 0, 0, 0], ["Rh", "4g", 0.1388, 0.2677, 0], ["Rh", "4h", 0.1668, 0.6133, 0.5], ["Ga", "2c", 0, 0.5, 0], ["Al", "4h", 0.146, 0.8664, 0.5]], "relaxed_in": "r²SCAN", "starting_structure": "a calculated one from the Alexandria database"}, "ground_state": {"method": "r²SCAN", "program": "our DFT code", "energy_above_hull_meV_per_atom": 25, "magnetic_order": "none"}, "run_times": {"this_property": ["Our DFT code, r²SCAN single point with Bader charges (16 atoms, 400 k-points): 19 s on 16 vCPUs (AMD EPYC)."]}}